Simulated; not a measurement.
{"formula": "YB2", "space_group": "P6/mmm", "property": "relaxed structure and ground state", "method": {"name": "BEEF-vdW", "program": "VASP 6.6.1", "in_general": "The crystal is relaxed with density functional theory in VASP, a plane-wave PAW code, using BEEF-vdW, a nonlocal van der Waals functional that was trained on molecules, solids and surfaces, with spin. DFT starts from a learned potential's guess (PET-MAD or PET-OMat) where that lies near the starting structure, and from the starting structure too where the guess goes far. A few collinear magnetic orders are tried wherever a moment survives, and the relaxation keeps the starting symmetry unless such an order lowers it. All this is at 0 K, for perfectly ordered crystals, without zero-point energy, spin–orbit coupling or a Hubbard U. VASP gives the energies, forces and stresses, and our own optimiser moves the atoms and the cell, with the stress corrected for the finite cutoff."}, "structure": {"cell": {"a": 3.294, "c": 3.862}, "sites": [["Y", "1a", 0, 0, 0], ["B", "2d", "1/3", "2/3", 0.5]], "relaxed_in": "BEEF-vdW", "starting_structure": "a measured one from the Crystallography Open Database", "before_relaxation": {"space_group": "P6/mmm", "cell": {"a": 3.304, "c": 3.846}, "sites": [["Y", "1a", 0, 0, 0], ["B", "2d", "1/3", "2/3", 0.5]]}}, "values": {"volume_Å3_per_atom": 12.1, "density_g_per_cm3": 5.06, "formation_energy_eV_per_atom": -0.589, "band_gap_eV": 0.0, "magnetic_order": "none"}, "measured": ["Measured at an unlisted temperature: a = 3.304 Å and c = 3.846 Å (High Temperatures-High Pressures 22, 453, 1990; COD 1510853). The relaxed volume is 0.2% smaller."], "notes_on_the_results": {"notes": ["Relaxed YB₂: space group P6/mmm, 3 atoms in the primitive cell, 12.10 Å³ per atom, 5.06 g/cm³", "Neighbours: Y has 12 B at 2.71 Å and 6 Y at 3.29 Å. B has 3 B at 1.90 Å and 6 Y at 2.71 Å.", "Formation energy: −0.589 eV per atom, from hcp Y (space group P6_3/mmc) and α-rhombohedral B (space group R-3m).", "Magnetism: no moments. No lower state came from starting with parallel spins.", "Band gap (BEEF-vdW): none, so it is a metal. The density of states at the Fermi level, averaged over about 0.1 eV, is 0.32 per eV per atom."]}, "run_times": {"this_calculation": ["VASP, BEEF-vdW single point, 3 runs (3 atoms, light settings): from 17 s (800 k-points) to 20 s (800 k-points, spin-polarised) on 16 vCPUs (AMD EPYC), summing to 56 s.", "The learned potential PET-OMat, finite-difference Hessian to precondition DFT's relaxation, 2 runs (3 atoms): 10 s each on 4 vCPUs (Intel Xeon).", "VASP, BEEF-vdW relaxation, 2 runs (3 atoms): 39 s (648 k-points, 4 steps) and 1.8 min (3,584 k-points, 3 steps) on 16 vCPUs.", "VASP, BEEF-vdW single point with band energies (3 atoms, 1,440 k-points, bands at 248 k-points): 24 s on 16 vCPUs (Intel Xeon).", "Together these used 62 vCPU-minutes."]}}